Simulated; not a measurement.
{"formula": "Ba2EuCl7", "space_group": "P2_1/c", "property": "orbital make-up of the electronic states", "method": {"name": "r²SCAN+rVV10, with Löwdin's projections of the states", "program": "our DFT code", "known_error": "In our tests on 61 crystals, our DFT code and VASP agreed within 0.05 eV on a centre and 1 point on a share nine times in ten, but another choice of orbitals often changes a share by 10 to 60% of itself, and typically moves a centre by 0.1 eV, or by 0.3 for an early metal's d and 0.7 for a metal's p."}, "notes": ["Our DFT code projects the states on free atoms' orbitals, made orthogonal by Löwdin's method, and our own script averages over energy, so counts and shares are approximate.", "A shell's centre is the mean energy of the middle 80% of its filled states, over all its element's atoms, and its marks are the means around their 10% and 90% points. Its count includes its share of the bonds, so a formally empty shell has one too.", "Energies are from the valence-band top, and states are counted down to −12 eV, or −17 for Ba 5p, Eu 5d and Cl 3p. A shell may have gaps between its marks, so its centre is a mean and needn't be a level. Weight in a distant band can pull a mark far out, and the centre too.", "The shares of the highest filled and the lowest empty state are means over any states that are degenerate with them. Those within 0.3 eV can differ, since a flatter band nearby can outweigh that state.", "The rest of the states lies in shells that aren't named, such as most elements' outer s, or in no orbital, as between the atoms. Most metals' empty p shells aren't projected on, so their neighbours' counts and shares take in part of that weight.", "The empty d shell of Ba is projected on for the shares, and not for the counts.", "The d shells of Ba and Eu are wide enough to take in part of the neighbours' states, so their weight in the filled states can be too high.", "These states are calculated without spin–orbit coupling, which would split Ba 5p and Eu 4f.", "The remaining notes are on the crystal's structure and ground state.", "r²SCAN puts Eu's filled 4f levels too high, which narrows the gap of a compound of divalent Eu or closes it, and its volume can be 5% too small. It also binds trivalent Eu too weakly, by about 0.6 eV for each Eu atom beyond its usual error, in our test against measurement.", "Beside the open 4f shell of trivalent Ce, Eu or Yb, the gap in r²SCAN+rVV10 usually opens at the 4f levels, and was 4 to 8 times too narrow in our tests on five oxides.", "r²SCAN+rVV10 can choose the wrong magnetic order, or give one to a crystal that really has none."], "caution": "The crystal's structure or ground state is in some doubt; see the notes after the results.", "structure": {"cell": {"a": 6.76, "b": 15.627, "c": 10.562, "beta": 90.84}, "sites": [["Ba", "4e", 0.2344, 0.062, 0.3254], ["Ba", "4e", 0.2332, 0.7217, 0.4483], ["Eu", "4e", 0.2881, 0.1251, 0.7859], ["Cl", "4e", 0.0102, 0.2419, 0.3059], ["Cl", "4e", 0.0106, 0.1036, 0.584], ["Cl", "4e", 0.2094, 0.5455, 0.2861], ["Cl", "4e", 0.2179, 0.1435, 0.0387], ["Cl", "4e", 0.3473, 0.57, 0.6215], ["Cl", "4e", 0.4936, 0.604, 0.9312], ["Cl", "4e", 0.4942, 0.7265, 0.2025]], "relaxed_in": "r²SCAN+rVV10", "starting_structure": "a measured one from the Crystallography Open Database"}, "values": {"filled_shells": {"Ba 5p": {"electrons_per_atom": 6.0, "centre_eV": -10.63, "lower_mark_eV": -10.9, "upper_mark_eV": -10.4}, "Eu 5d": {"electrons_per_atom": 1.7, "centre_eV": null, "lower_mark_eV": null, "upper_mark_eV": -1.1}, "Eu 4f": {"electrons_per_atom": 6.3, "centre_eV": -1.14, "lower_mark_eV": -1.8, "upper_mark_eV": -0.5}, "Cl 3p": {"electrons_per_atom": 5.6, "centre_eV": -1.39, "lower_mark_eV": -2.5, "upper_mark_eV": -0.4}}, "shares_within_0.3_eV_of_the_valence_band_top_percent": {"Cl 3p": 91, "Eu 4f": 6, "Ba 5d": 1, "Eu 5d": 1, "the rest": 1}, "shares_within_0.3_eV_of_the_conduction_band_bottom_percent": {"Eu 4f": 75, "Cl 3p": 23, "Eu 5d": 1, "the rest": 1}, "shares_of_the_highest_filled_state_percent": {"Cl 3p": 84, "Eu 4f": 14, "Eu 5d": 1, "the rest": 1}, "shares_of_the_lowest_empty_state_percent": {"Eu 4f": 85, "Cl 3p": 13, "the rest": 1}, "other_spins_edge_below_the_valence_band_top_eV": 0.1, "other_spins_edge_above_the_conduction_band_bottom_eV": 4.14, "top_and_bottom_have_opposite_spins": false}, "ground_state": {"method": "r²SCAN+rVV10", "program": "our DFT code", "energy_above_hull_meV_per_atom": 21, "magnetic_order": "ferromagnetic", "kind_of_order_is_decided_in_this_method": false}, "notes_on_the_results": {"notes": ["Part of Eu 5d lies far down, among the s bands, which pull its lower mark down to −13.7 eV, and can pull its centre too, which comes out at −4.61 eV, so neither is given as a value.", "The highest energy at which Ba 5p holds most of the states is −10.32 eV, and the next band begins 7.20 eV above that.", "The remaining notes are on the crystal's structure and ground state.", "Learned potentials relaxed some other structures of this formula and put them higher, and DFT didn't calculate them, so one may still be lower.", "Its Eu has a moment of about 6 μB, which marks it as trivalent, or nearly so. The real trivalent ion has no moment in its ground state, since its orbital moment, which is left out here, cancels its spin. r²SCAN+rVV10 also puts its one empty majority-spin 4f level at or just above the Fermi level, which closes any real gap or makes it far too narrow.", "The magnetic order is undecided, since the lowest states are too close to rank with confidence.", "The gap depends on the order: in r²SCAN+rVV10 and on the same k-points, another state, with opposed spins and no net moment, has a gap that is 0.07 eV wider."]}, "run_times": {"this_property": ["Our DFT code, r²SCAN+rVV10 single point with density of states, 2 runs (40 atoms, 45 k-points, 192-point k-mesh for the density of states, spin-polarised): 15 to 17 min each on 16 vCPUs.", "Of these, the runs added for the analysis of the shells (methods run: r²SCAN+rVV10) used 4.1 vCPU-hours.", "Of these, the runs added for the analysis of the band edges (methods run: r²SCAN+rVV10) used 4.4 vCPU-hours.", "A calculation may also rest on runs that weren't added for it."]}}